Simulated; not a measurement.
{"formula": "SrCu2", "space_group": "P6/mmm", "property": "orbital make-up of the electronic states", "method": {"name": "r²SCAN, with Löwdin's projections of the states", "program": "our DFT code", "known_error": "In our tests on 61 crystals, our DFT code and VASP agreed within 0.05 eV on a centre and 1 point on a share nine times in ten, but another choice of orbitals often changes a share by 10 to 60% of itself, and typically moves a centre by 0.1 eV, or by 0.3 for an early metal's d and 0.7 for a metal's p."}, "notes": ["Our DFT code projects the states on free atoms' orbitals, made orthogonal by Löwdin's method, and our own script averages over energy, so counts and shares are approximate.", "A shell's centre is the mean energy of the middle 80% of its filled states, over all its element's atoms, and its marks are the means around their 10% and 90% points. Its count includes its share of the bonds, so a formally empty shell has one too.", "Energies are from the Fermi level, and states are counted down to −12 eV. A shell may have gaps between its marks, so its centre is a mean and needn't be a level. Weight in a distant band can pull a mark far out, and the centre too.", "Densities of states are of both spins, and are converged to about 5%, except beside narrow peaks and in dips. Those at the Fermi level are averaged over about 0.1 eV, so beside a steep edge they take in its tail.", "The empty d shell of Sr is projected on for the shares, and not for the counts.", "The d shell of Sr is wide enough to take in part of the neighbours' states, so its weight at the Fermi level can be too high."], "caution": "Some of these results are doubtful; see the notes after them.", "structure": {"cell": {"a": 4.233, "c": 4.256}, "sites": [["Sr", "1a", 0, 0, 0], ["Cu", "2d", "1/3", "2/3", 0.5]], "relaxed_in": "r²SCAN", "starting_structure": "a calculated one, made by putting other elements into a structure from the Materials Project or the Crystallography Open Database and relaxing it with the learned potential PET-OMat"}, "values": {"filled_shells": {"Cu 3d": {"electrons_per_atom": 9.9, "centre_eV": -2.97, "lower_mark_eV": -3.7, "upper_mark_eV": -2.2}}, "states_at_the_fermi_level_per_eV_per_atom": 0.37, "mean_states_per_eV_per_atom_in_ranges_from_the_fermi_level": {"−1.5 to 0 eV": 0.34, "−0.3 to 0 eV": 0.32, "0 to 0.3 eV": 0.46, "0 to 1.5 eV": 0.62}, "shares_at_the_fermi_level_percent": {"Sr 4d": 38, "Cu 3d": 10, "the rest": 52}, "states_at_the_fermi_level_per_eV_per_atom_of_its_element": {"Sr 4d": 0.43, "Cu 3d": 0.058}}, "ground_state": {"method": "r²SCAN", "program": "our DFT code", "energy_above_hull_meV_per_atom": 35, "magnetic_order": "none"}, "notes_on_the_results": {"notes": ["Within 1.5 eV of the Fermi level the density of states, per eV and atom and averaged over about 0.1 eV, is highest (0.78) at +1.00 eV. Within 1.5 eV of the Fermi level it is lowest (0.25) at −0.35 eV.", "The rest of the states lies in shells that aren't named, such as most elements' outer s, or in no orbital, as between the atoms. At the Fermi level it is so large that the named shells are a poor description. Most metals' empty p shells aren't projected on, so their neighbours' counts and shares take in part of that weight.", "The remaining notes are on the crystal's structure and ground state.", "Only estimates put some other structures of this formula higher, so one may still be lower. They rest partly on a stored DFT result in VASP's r²SCAN, shifted by a fit to the scale of our DFT code's r²SCAN, and partly on structures that a learned potential relaxed, and DFT didn't."]}, "run_times": {"this_property": ["Our DFT code, r²SCAN single point with density of states, 2 runs (3 atoms, 800 k-points, 5,184-point k-mesh for the density of states): 21 to 24 s each on 4 vCPUs (Intel Xeon).", "Of these, the runs added for the analysis of the shells (methods run: r²SCAN) used 96 vCPU-seconds.", "Of these, the runs added for the analysis of the Fermi level (methods run: r²SCAN) used 84 vCPU-seconds.", "A calculation may also rest on runs that weren't added for it."]}}